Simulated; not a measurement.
{"formula": "Ni2MnGa", "space_group": "Fm-3m", "property": "the elastic constants, and the bulk, shear and Young's moduli, in HSE06+D3", "method": {"name": "small strains in HSE06, starting from the crystal as relaxed in HSE06+D3", "program": "dft", "run_in": "HSE06+D3", "in_general": "The crystal is relaxed in HSE06, with D3 dispersion if its ground state is in HSE06+D3 or has layers, chains or molecules, and strained slightly along each independent direction, in its magnetic order. Each cell's atoms are relaxed on a coarse k-mesh, and r²SCAN's change of stress on a fine one corrects for that, except in magnetic, correlated or nearly gapless insulators. The moduli are Hill's means at 0 K. The DFT code relaxes the crystal and each strained cell's atoms, and gives the stresses. Our own scripts combine them and fit the constants."}, "caution": "Some of these results are doubtful; see the notes after them.", "values": {"bulk_modulus_in_HSE06+D3_in_GPa": null, "shear_modulus_in_HSE06+D3_in_GPa": null, "Young's_modulus_in_HSE06+D3_in_GPa": null}, "structure": {"cell": {"a": 5.781}, "sites": [["Ni", "8c", 0.25, 0.25, 0.25], ["Mn", "4a", 0, 0, 0], ["Ga", "4b", 0.5, 0.5, 0.5]], "relaxed_in": "HSE06+D3", "starting_structure": "a calculated one from the Materials Project"}, "notes_on_the_results": {"notes": ["There are no reliable elastic constants in HSE06+D3. A strained cell lies 6.8 meV per atom lower than it would if its stress were linear in the strain, so the stresses give no reliable elastic constants. That can happen where a strain lets an open shell's orbitals or spins settle into another state, or where the crystal is near an instability.", "A linear fit to the stresses all the same gives, in GPa, C₁₁ = 63.2, C₁₂ = 209, C₄₄ = 139 (atoms relaxed under strains of about 2%). By those the crystal would be mechanically unstable. These numbers may be far off, and don't count as results."]}, "run_times": {"this_calculation": ["r²SCAN+rVV10 relaxation in a fixed cell for the elastic constants, 3 runs (4 atoms, 18×18×18 k-mesh, spin-polarised): from 11 s (1 step) to 2.1 min (3 steps) on 16 vCPUs, summing to 3.9 min.", "HSE06+D3 relaxation in a fixed cell for the elastic constants, 3 runs (4 atoms, 432 k-points, spin-polarised): from 42 s (1 step) to 7.6 min (3 steps) on 16 vCPUs, summing to 12 min.", "r²SCAN+rVV10 single point for the elastic constants, 6 runs (4 atoms, spin-polarised): from 24 s (432 k-points) to 59 s (9×9×9 k-mesh) on 4 vCPUs (AMD EPYC), summing to 4.8 min.", "r²SCAN+rVV10 single point for the elastic constants, 2 runs (4 atoms, 18×18×18 k-mesh, spin-polarised): 36 to 99 s each on 16 vCPUs.", "HSE06+D3 single point for the elastic constants, 2 runs (4 atoms, 9×9×9 k-mesh, spin-polarised): 2.9 to 5.9 min each on 16 vCPUs (Intel Xeon).", "Together these used 7.5 vCPU-hours."]}}